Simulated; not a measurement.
{"formula": "Sc2Pt2Au", "space_group": "P4/mbm", "property": "optical response and colour of a metal", "method": {"name": "r²SCAN", "program": "dft", "known_error": "In our tests on 21 metals, its reflectance near 633 nm missed the measured one by 4 percentage points in the median, but by 19 to 28 in copper, TiN and AuAl₂, and in an earlier test by 38 in VN."}, "notes": ["The spectrum is that of independent particles, without local fields or spin–orbit coupling. The free electrons' damping isn't calculated, but taken as 0.1 eV. The transitions between bands are smeared by 0.1 eV, and their lifetimes, which would smooth peaks and dips, are left out.", "A reflectance is a flat surface's at normal incidence, and the colour is that of its mirror reflection in daylight. They and ε are means over polarisations. The film is free-standing and has that mean ε, and the sunlight is AM1.5G. The sphere is far smaller than the wavelength, and a value for a range is a mean over photon energy.", "r²SCAN puts the filled d bands of Au too high, so any transitions from them begin too low, in a true metal by some tenths of an eV.", "The lowest plasmon is taken as the first energy at which ε₁ rises through zero with an ε₂ under 2, or under 5 if that zero is sharp. The strongest peak of energy loss can lie far higher. Over 8 eV ε₁ often grazes zero, so the plasmon can be many eV wide, and another zero could have counted. Its energy hasn't been tested against measurement."], "structure": {"cell": {"a": 7.401, "c": 3.344}, "sites": [["Sc", "4g", 0.1665, 0.6665, 0], ["Pt", "4h", 0.3663, 0.8663, 0.5], ["Au", "2b", 0, 0, 0.5]], "relaxed_in": "r²SCAN", "starting_structure": "a calculated one from the Alexandria database"}, "values": {"unscreened_plasma_energy_of_free_electrons_eV": 4.49, "least_unscreened_plasma_energy_over_polarisations_eV": 4.09, "polarisation_of_plasmon_and_onset": "along c", "lowest_plasmon_eV": 11.39, "interband_onset_eV": null, "reflectance_percent": {"450 nm": 46, "550 nm": 49, "633 nm": 56, "650 nm": 56}, "permittivity_at_633_nm": {"ε1": -4.5, "ε2": 16}, "interband_ε2": {"0.5 eV": 88, "0.75 eV": 47, "1 eV": 32, "1.25 eV": 30, "1.5 eV": 18, "2 eV": 15, "3 eV": 12, "5 eV": 9.1}, "plasmonic_quality_−ε1/ε2_at_633_nm": 0.29, "colour_CIELAB": {"L*": 76, "a*": 2, "b*": 4, "C*": 5}, "sunlight_absorbed_by_an_opaque_piece_percent": 40, "daylight_through_a_10_nm_film_percent": 31, "width_of_hyperbolic_range_eV": 0.0, "absorption_of_a_small_sphere_in_water_um2_per_um3": {"400 to 700 nm": 18, "700 to 1350 nm": 5.9}, "mean_interband_ε2_from_800_to_2500_nm": 38}, "ground_state": {"method": "r²SCAN", "program": "dft", "energy_above_hull_meV_per_atom": 40, "magnetic_order": "none"}, "notes_on_the_results": {"notes": ["The free electrons' plasma energy is 4.49 eV (4.1 across c and 5.2 along c). The plasmon is given for light polarised along c, where the crystal conducts best. That polarisation's ε₁ first rises through zero at 2.57 eV, but with an ε₂ of 11 that is too damped to count as a plasmon. The lowest zero that is sharp, or has little loss, is the plasmon at 11.39 eV.", "Up to 8 eV, the mean ε₂ of the transitions between bands has a local peak of 12 at 4.4 eV. For light polarised along c, the ε₂ of the transitions between bands is already over 1 at 0.3 eV, the lowest energy that is looked at, so no onset is given. A clear window, in which it stays under 1 just above the plasmon, is looked for only where the plasmon lies under 5 eV.", "At 633 nm, by axis, ε is −2.1 + 15i across c and −9.4 + 17i along c. Depending on the polarisation, it reflects 52% across c and 64% along c, a contrast of 12 points.", "The absorption of a small sphere of it in water has no strong, clear peak between 0.5 and 5 eV, but rises to 56 μm² per μm³ by 5 eV. The sphere's plasmon needs ε₁ near −3.5 and a small ε₂.", "From 3.44 eV to 4.21 eV, ε₁ is negative for one polarisation and positive for another, and that is the widest of several such stretches. But to count as hyperbolic it has to be larger in size than ε₂ in both, and no such range is 0.05 eV wide. Within that stretch it comes nearest at 3.64 eV, where ε is 1.2 + 9.4i across c and −1.3 + 10i along c."]}, "run_times": {"this_property": ["r²SCAN single point with independent-particle optics (10 atoms, 350 k-points, 175-point k-mesh for the optics, 174 bands, k·p interpolation between the k-points): 91 s on 4 vCPUs (AMD EPYC)."]}}